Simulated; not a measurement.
{"formula": "Ge11Si18P3", "space_group": "P1", "property": "orbital make-up of the electronic states", "method": {"name": "r²SCAN, with Löwdin's projections of the states", "program": "our DFT code", "known_error": "In our tests on 61 crystals, our DFT code and VASP agreed within 0.05 eV on a centre and 1 point on a share nine times in ten, but another choice of orbitals often changes a share by 10 to 60% of itself, and typically moves a centre by 0.1 eV, or by 0.3 for an early metal's d and 0.7 for a metal's p."}, "notes": ["Our DFT code projects the states on free atoms' orbitals, made orthogonal by Löwdin's method, and our own script averages over energy, so counts and shares are approximate.", "A shell's centre is the mean energy of the middle 80% of its filled states, over all its element's atoms, and its marks are the means around their 10% and 90% points. Its count includes its share of the bonds, so a formally empty shell has one too.", "Energies are from the Fermi level, and states are counted down to −17 eV. A shell may have gaps between its marks, so its centre is a mean and needn't be a level. Weight in a distant band can pull a mark far out, and the centre too.", "Densities of states are of both spins, and are converged to about 5%, except beside narrow peaks and in dips. Those at the Fermi level are averaged over about 0.1 eV, so beside a steep edge they take in its tail.", "The rest of the states lies in shells that aren't named, such as most elements' outer s, or in no orbital, as between the atoms."], "structure": {"cell": {"a": 6.743, "b": 10.241, "c": 10.439, "alpha": 99.1, "beta": 104.16, "gamma": 101.66}, "sites": [["Ge", "1a", 0, 0, 0], ["Ge", "1a", 0.002, 0.3704, 0.1266], ["Ge", "1a", 0.0037, 0.7456, 0.2525], ["Ge", "1a", 0.3713, 0.303, 0.8077], ["Ge", "1a", 0.3835, 0.065, 0.0673], ["Ge", "1a", 0.3899, 0.8179, 0.3103], ["Ge", "1a", 0.5019, 0.4972, 0.0066], ["Ge", "1a", 0.8526, 0.8049, 0.8117], ["Ge", "1a", 0.878, 0.9379, 0.1883], ["Ge", "1a", 0.8824, 0.6824, 0.444], ["Ge", "1a", 0.8922, 0.064, 0.5569], ["Si", "1a", 0.0011, 0.4898, 0.5037], ["Si", "1a", 0.0248, 0.1257, 0.3765], ["Si", "1a", 0.364, 0.6801, 0.9367], ["Si", "1a", 0.3719, 0.5583, 0.5628], ["Si", "1a", 0.3843, 0.4375, 0.1947], ["Si", "1a", 0.3974, 0.1848, 0.4332], ["Si", "1a", 0.4749, 0.7415, 0.755], ["Si", "1a", 0.4928, 0.1117, 0.875], ["Si", "1a", 0.5025, 0.8691, 0.1196], ["Si", "1a", 0.5043, 0.3707, 0.623], ["Si", "1a", 0.5163, 0.2543, 0.2576], ["Si", "1a", 0.8672, 0.1822, 0.9298], ["Si", "1a", 0.8763, 0.4346, 0.6881], ["Si", "1a", 0.8788, 0.5592, 0.0611], ["Si", "1a", 0.8864, 0.3081, 0.3154], ["Si", "1a", 0.9928, 0.2477, 0.7508], ["Si", "1a", 0.9923, 0.6189, 0.8763], ["Si", "1a", 0.9924, 0.8707, 0.6369], ["P", "1a", 0.3454, 0.9201, 0.7095], ["P", "1a", 0.5, 0.6221, 0.3826], ["P", "1a", 0.5239, 0.0069, 0.4921]], "relaxed_in": "r²SCAN", "starting_structure": "a calculated one from the Open Quantum Materials Database"}, "values": {"filled_shells": {"Ge 4s": {"electrons_per_atom": 1.3, "centre_eV": -10.26, "lower_mark_eV": -13.0, "upper_mark_eV": -5.7}, "Ge 4p": {"electrons_per_atom": 2.7, "centre_eV": -4.74, "lower_mark_eV": -10.0, "upper_mark_eV": -2.3}, "Si 3p": {"electrons_per_atom": 2.7, "centre_eV": -4.93, "lower_mark_eV": -10.1, "upper_mark_eV": -2.4}, "P 3p": {"electrons_per_atom": 3.6, "centre_eV": -4.93, "lower_mark_eV": -9.4, "upper_mark_eV": -1.6}}, "states_at_the_fermi_level_per_eV_per_atom": 0.21, "mean_states_per_eV_per_atom_in_ranges_from_the_fermi_level": {"−1.5 to 0 eV": 0.077, "−0.3 to 0 eV": 0.1, "0 to 0.3 eV": 0.29, "0 to 1.5 eV": 0.46}, "shares_at_the_fermi_level_percent": {"Si 3p": 36, "Ge 4p": 19, "Ge 4s": 12, "P 3p": 6, "the rest": 28}, "states_at_the_fermi_level_per_eV_per_atom_of_its_element": {"Ge 4s": 0.072, "Ge 4p": 0.11, "Si 3p": 0.13, "P 3p": 0.13}}, "ground_state": {"method": "r²SCAN", "program": "our DFT code", "energy_above_hull_meV_per_atom": 85, "magnetic_order": "none"}, "notes_on_the_results": {"notes": ["Within 1.5 eV of the Fermi level the density of states, per eV and atom and averaged over about 0.1 eV, is highest (0.64) at +1.40 eV. Within 1.5 eV of the Fermi level it is lowest (0.004) at −0.40 eV."]}, "run_times": {"this_property": ["Our DFT code, r²SCAN single point with density of states (32 atoms, 96 k-points, 539-point k-mesh for the density of states): 11 min on 16 vCPUs (AMD EPYC)."]}}